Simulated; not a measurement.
{"formula": "Sr2ScNbO6", "space_group": "C2/m", "property": "effective masses", "method": {"name": "r²SCAN without spin–orbit coupling or phonons, as the bare bands' conductivity masses, averaged over each edge's carriers at 300 K", "program": "The DFT code and BoltzTraP2 26.3.1", "known_error": "In our tests against HSE06 with spin–orbit coupling, r²SCAN's mean masses were 8% off for the electrons of 12 semiconductors and 13% off for the holes of nine, which were mostly too light."}, "notes": ["A carrier's mass is the harmonic mean over directions.", "The distance to the next band is the least at one k-point, among the states within 0.1 eV of the edge.", "Coordinates of k are in the reciprocal axes of the conventional cell.", "The remaining notes are on the crystal's structure and ground state.", "In a wide-gap oxide of Ti, V, Nb, Ta, Mo or W, the gap in r²SCAN is typically 0 to 15% below the measured edge of absorption, by our tests."], "structure": {"cell": {"a": 9.852, "b": 5.699, "c": 5.731, "beta": 125.46}, "sites": [["Sr", "4i", 0.2498, 0, 0.7438], ["Sc", "2a", 0, 0, 0], ["Nb", "2d", 0, 0.5, 0.5], ["O", "4i", 0.2569, 0, 0.1907], ["O", "8j", 0.0355, 0.2555, 0.2926]], "relaxed_in": "r²SCAN", "starting_structure": "a calculated one from the Open Quantum Materials Database"}, "values": {"electron_mass_mₑ": 0.81, "electron_masses_by_direction_mₑ": {"along b": 0.52, "along c": 0.62, "normal to the bc plane": 6.6}, "electron_density_of_states_mass_mₑ": 1.5, "effective_density_of_conduction_states_at_300_K_per_cm3": 4.5e+19, "conduction_bottom_at": "Γ", "distance_to_the_next_conduction_band_eV": 0.04, "hole_mass_mₑ": 2.3, "hole_masses_by_direction_mₑ": {"along b": 1.7, "along c": 1.7, "normal to the bc plane": 7.1}, "hole_density_of_states_mass_mₑ": 5.3, "effective_density_of_valence_states_at_300_K_per_cm3": 3e+20, "valence_top_at": "zone-boundary point k = (1, 0, 0)", "distance_to_the_next_valence_band_eV": 0.08}, "ground_state": {"method": "r²SCAN", "program": "dft", "energy_above_hull_meV_per_atom": 0, "magnetic_order": "none"}, "run_times": {"this_property": ["r²SCAN single point with band energies (10 atoms, 4×4×4 k-mesh, bands at 113 k-points): 9 s on 4 vCPUs (AMD EPYC).", "r²SCAN single point with band energies, 4 runs (10 atoms, 4×4×4 k-mesh): from 8 s (bands at 260 k-points) to 13 s (bands at 320 k-points) on 16 vCPUs (AMD EPYC), summing to 44 s.", "BoltzTraP2, band interpolation and Boltzmann transport (10 atoms, 9 bands, 634 irreducible k-points): 14 s on 4 vCPUs (Intel Xeon).", "Together these used 13 vCPU-minutes."]}}